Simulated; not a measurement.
{"formula": "Ti2Ag3", "space_group": "P4/nmm", "property": "magnetic moments under pressure", "method": {"name": "r²SCAN, from cells of slightly less and more volume with the shape and atoms relaxed, at 0 K", "program": "dft", "known_error": "In our tests of r²SCAN on three strongly magnetic metals, the net moment's fall with pressure was within 12% of the measured one in two of them, but three times too small in YFe₂, and in 29 crystals whose d ln m/d ln V was 1 or more, another meta-GGA found no magnetic order in half, and typically differed by a factor of two in the rest."}, "notes": ["The remaining notes are on the crystal's structure and ground state.", "r²SCAN can give a metal moments that are too large, or that the real one lacks, and can choose the wrong order."], "values": {"log_moment_slope_with_log_volume": 1.99, "hydrostatic_bulk_modulus_GPa": 123}, "structure": {"origin_choice": 2, "cell": {"a": 3.337, "c": 15.177}, "sites": [["Ti", "2c", 0.25, 0.25, 0.0523], ["Ti", "2c", 0.25, 0.25, 0.6489], ["Ag", "2c", 0.25, 0.25, 0.253], ["Ag", "2c", 0.25, 0.25, 0.4503], ["Ag", "2c", 0.25, 0.25, 0.8481]], "relaxed_in": "r²SCAN", "starting_structure": "a guess, made by putting other elements into another crystal's structure, and relaxing or resizing it with learned potentials"}, "ground_state": {"method": "r²SCAN", "program": "dft", "energy_above_hull_meV_per_atom": 64, "magnetic_order": "antiferromagnetic"}, "notes_on_the_results": {"notes": ["With 2% less and more volume (steps of 0.02 in ln V), and the shape and atoms relaxed, in the same magnetic order, the pressure changes by +2.58 and −2.33 GPa, which is a bulk modulus of 123 GPa. Each 1% of volume changes a by 0.32% and c by 0.35%.", "The integral of the spin density's size, which is 0.25 μB per atom, changes by −3.83% when squeezed and by +4.12% when stretched, so d ln m/d ln V is 1.99."]}, "run_times": {"this_property": ["r²SCAN relaxation in a fixed cell, 7 runs (10 atoms, 512 k-points, spin-polarised): from 14 s (2 steps) to 59 s (3 steps) on 16 vCPUs, summing to 4.6 min."]}}